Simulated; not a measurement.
{"formula": "LaPtAuGa2", "space_group": "P4/nmm", "property": "phonon-limited electrical resistivity", "method": {"name": "Harmonic phonons and their coupling to the electrons by linear response in PBEsol, with spin–orbit coupling, and then the Boltzmann equation, whose result our own script scales to the converged plasma energy", "program": "dft", "known_error": "In our tests on 16 heavy metals it gave 0.6 to 1.3 times the measured resistivities, and typically 0.85 times."}, "notes": ["The mesh of phonons stands for a supercell 12 Å wide. The electrons' smearing of 0.4 eV, with which the phonons were calculated, can hide a weak charge-density wave. For the sums over the Fermi surface, the phonons and their coupling were interpolated onto a much denser mesh.", "The resistivity that is given without an axis is the inverse of the conductivity's mean over directions, the mean free path is a mean too, and the plasma energy a root mean square.", "In our tests on 19 superconductors, which were without spin–orbit coupling, λ in PBEsol missed the value inferred from experiment by a factor of 1.4 on average.", "It's in PBEsol since we don't run r²SCAN's linear response with spin–orbit coupling."], "caution": "Some of these results are doubtful; see the notes after them.", "values": {"resistivity_300K_microohm_cm": 52, "resistivity_by_axis_300K_microohm_cm": {"a": 39, "c": 180}, "resistivity_rise_300K_percent_per_K": 0.34, "resistivity_77K_microohm_cm": 11, "resistivity_of_8nm_wire_along_best_of_three_axes_300K_microohm_cm": 48, "current_weighted_mean_free_path_300K_nm": 2.9, "drude_lifetime_300K_fs": 5.4, "electronic_thermal_conductivity_by_wiedemann_franz_300K_W_per_m_K": 14, "plasma_energy_eV": 4.1, "plasma_energy_by_axis_eV": {"a": 4.8, "c": 2.2}, "root_mean_square_fermi_speed_1e6_m_per_s": 0.47, "states_of_both_spins_at_fermi_level_per_eV_per_atom": 0.59, "electron_phonon_coupling_lambda": 0.73, "transport_electron_phonon_coupling": 0.77, "phonon_energy_below_which_half_of_the_transport_coupling_lies_meV": 7.2, "phonon_energy_below_which_half_of_the_resistivity_at_77K_lies_meV": 6.5}, "structure": {"origin_choice": 2, "cell": {"a": 4.419, "c": 10.355}, "sites": [["La", "2c", 0.25, 0.25, 0.2584], ["Pt", "2c", 0.25, 0.25, 0.624], ["Au", "2a", 0.75, 0.25, 0], ["Ga", "2b", 0.75, 0.25, 0.5], ["Ga", "2c", 0.25, 0.25, 0.8621]], "relaxed_in": "r²SCAN", "starting_structure": "a calculated one from the Open Quantum Materials Database"}, "ground_state": {"method": "r²SCAN", "program": "dft", "energy_above_hull_meV_per_atom": 0, "magnetic_order": "none"}, "notes_on_the_results": {"notes": ["The values aren't for the structure given, but for the one to which it relaxes again in PBEsol without spin–orbit coupling, where its volume is 2.3% smaller.", "In μΩ cm, the resistivity is 1207 times the transport coupling, λ_tr, over the square of the plasma energy in eV, times 0.99 for how fully 300 K excites the phonons, and times 0.98 for the rest: the current favours the states that scatter least, and the bands change within kT of the Fermi level. The rise with temperature and the value at 77 K are by Ziman's formula, which at 77 K lay 10 to 80% above the full Boltzmann equation in our tests.", "The mean free path is so short that a real crystal's resistivity would begin to saturate, below the value given. The wire is a square one along a, the best of three directions at right angles, whose walls scatter every electron diffusely. Wires in other directions may differ: in our two tests on cubic metals, they gave up to 7% more in NiAl, and about twice as much in ReO₃.", "The mean free path isn't scaled to the converged plasma energy, and its convergence with the mesh for the Fermi surface wasn't checked. With an eighth of the points on the mesh for the Fermi surface, the resistivity comes out within 1%, and the wire's differs by under 1%. The full mesh's density of states is within 3% of the converged one. The phonons' own mesh wasn't refined. At q = (0, 0, 0.5), q = (0.5, 0, 0.5) and q = (0.5, 0.5, 0.5) in the reciprocal axes of the cell that is given, where a distortion would double the primitive cell, the phonons are merely interpolated, so an instability there could be missed."]}, "run_times": {"this_property": ["PBEsol single point, 2 runs (10 atoms): 8 s (75 k-points) and 23 s (432 k-points) on 4 vCPUs (Intel Xeon).", "PBEsol relaxation (10 atoms, 196 k-points, 5 steps): 32 s on 4 vCPUs (Intel Xeon).", "PBEsol+SOC DFPT electron–phonon coupling with its ground state, Boltzmann resistivity and Eliashberg equations (10 atoms, 216 k-points, 8-point q-mesh, 4,096-point fine k- and q-mesh): 3.1 h on 60 vCPUs (Intel Xeon).", "Together these used 184 vCPU-hours."]}}